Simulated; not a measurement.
{"formula": "Ca2MnAlO5", "space_group": "Ima2", "property": "relaxed structure and formation energy", "method": {"name": "r²SCAN", "program": "dft", "known_error": "On oxides and halides in our tests, it missed measured formation enthalpies by 0.07 eV per atom and volumes by 1% on average. Its competing phases and elements may have used any of our builds. Put on one zero, their energies agreed within 0.13 meV per atom in nine of ten, but about one magnetic run in fifty ended in another state."}, "notes": ["A learned potential took the relaxation's first steps, and DFT finished it. No distortion of lower symmetry was looked for, except any that an order of spins or orbitals brings, so the crystal may be unstable against one.", "The hull is built from a list of measured and predicted phases of these elements, in the same method. Most of those were relaxed by a learned potential and then loosely by DFT, which in a few left the potential's cell as it was.", "In our tests the cohesive energies of 22 transition metals missed by 0.4 eV per atom on average, and a compound carries its elements' errors in proportion.", "The states at the Fermi level are averaged over about 0.1 eV.", "A label such as O1 counts that element's sites, in the structure's order.", "Our list of phases has no other structure of this formula, so none was compared.", "Without a U, r²SCAN can turn an insulating oxide or halide with moments into a metal.", "r²SCAN can give a metal moments that are too large, or that the real one lacks, and can choose the wrong order."], "caution": "Some of these results are doubtful; see the notes after them.", "values": {"formation_energy_eV_per_atom": -2.984, "energy_above_hull_meV_per_atom": 0, "cohesive_energy_eV_per_atom": 5.78, "band_gap_eV": 0.0, "states_at_fermi_level_per_eV_per_atom": 0.07, "unenhanced_sommerfeld_coefficient_mJ_per_K2_per_mol_of_atoms": 0.17, "density_g_per_cm3": 3.75, "volume_Å3_per_atom": 11.91, "magnetic_order": "ferromagnetic", "kind_of_order_is_decided_in_this_method": false, "net_moment_μB_per_formula_unit": 4.0, "dimensions_of_bonding": 3, "is_polar": true, "nearest_neighbours_Å": {"Al–O": 1.74, "Mn–O": 1.91, "Ca–O": 2.3}, "neighbours": {"Ca": "8 O (7 at 2.30 to 2.57 and 1 at 2.90 Å) [1 more O at 3.37 Å]", "Mn": "6 O (2 at 1.91, 2 at 1.93 and 2 at 2.20 Å) [MnO₆ octahedron, uneven bonds, angles 86 to 94°]", "Al": "4 O (2 at 1.74, 1 at 1.79 and 1 at 1.80 Å) [AlO₄ tetrahedron, angles 107 to 120°]", "O1": "2 Al at 1.79 and 1.80 Å (132° apart) and 2 Ca at 2.37 Å", "O2": "2 Mn at 1.91 and 1.93 Å (168° apart) and 4 Ca at 2.47 to 2.57 Å", "O3": "1 Al at 1.74 Å, 1 Mn at 2.20 Å and 3 Ca (1 at 2.30, 1 at 2.51 and 1 at 2.90 Å)"}, "shortest_distances_of_other_pairs_Å": {"Ca–Mn": 3.06, "Ca–Ca": 3.25, "Ca–Al": 3.25, "Al–Al": 3.28, "Mn–Al": 3.69, "Mn–Mn": 3.83}, "lowest_mixture_of_other_formulas": [{"formula": "Ca2Al2O5", "space_group": "Ima2", "share_of_atoms": 0.5, "formation_energy_eV_per_atom": -3.308, "structure_is_from": "the Materials Project"}, {"formula": "CaMn2O4", "space_group": "Pbcm", "share_of_atoms": 0.389, "formation_energy_eV_per_atom": -2.498}, {"formula": "CaO", "space_group": "Fm-3m", "share_of_atoms": 0.111, "formation_energy_eV_per_atom": -3.219, "structure_is_from": "the Materials Project"}], "energy_above_that_mixture_meV_per_atom": -1}, "measured": ["Measured at an unlisted temperature: a = 14.953 Å, b = 5.463 Å and c = 5.231 Å (Wright et al., Journal of Materials Chemistry 12, 978, 2002; COD 7222231). The relaxed volume is 0.3% larger. In the measured cell, the relaxed fractional coordinates put every atom within 0.04 Å of its measured place.", "Measured: volume 11.87 Å³/atom (diffraction)."], "structure": {"cell": {"a": 14.661, "b": 5.543, "c": 5.276}, "sites": [["Ca", "8c", 0.1104, 0.0294, 0], ["Mn", "4a", 0, 0, 0.4904], ["Al", "4b", 0.25, 0.5738, 0.0318], ["O", "4b", 0.25, 0.6437, 0.3655], ["O", "8c", 0.0131, 0.7465, 0.2419], ["O", "8c", 0.1474, 0.0698, 0.4619]], "relaxed_in": "r²SCAN", "before_relaxation": {"source": "a measured one from the Crystallography Open Database", "space_group": "Ima2", "cell": {"a": 14.953, "b": 5.463, "c": 5.231}, "sites": [["Ca", "8c", 0.1118, 0.0266, 0], ["Mn", "4a", 0, 0, 0.4931], ["Al", "4b", 0.25, 0.5732, 0.0346], ["O", "4b", 0.25, 0.638, 0.3716], ["O", "8c", 0.0115, 0.7479, 0.2427], ["O", "8c", 0.1481, 0.0664, 0.4641]]}}, "notes_on_the_results": {"notes": ["Through its 8 O, Ca shares faces with 3 Ca and 3 Mn, edges with 1 Mn and 1 Al, and corners with 9 Ca and 3 Al. Through its 6 O, Mn shares faces with 6 Ca, edges with 2 Ca, and corners with 4 Mn (Mn–O–Mn 168°) and 2 Al. Through its 4 O, Al shares edges with 2 Ca, and corners with 6 Ca, 2 Mn and 2 Al (Al–O–Al 132°).", "The formation energy is relative to fcc Ca, antiferromagnetic δ-Mn (lower in r²SCAN than its usual form), fcc Al and O₂ molecules.", "The relaxed crystal is itself among the listed phases, one from the Materials Project, and the Materials Project or the COD lists a sample in its space group.", "The magnetic order is undecided, since the lowest states are too close to rank with confidence.", "The gap depends on the order: in r²SCAN and on the same k-points, another state, with opposed spins and no net moment, has a gap of 0.89 eV.", "It has no gap, as the valence and conduction bands overlap, by at least 0.46 eV."]}, "run_times": {"relaxation_and_ground_state": ["r²SCAN single point (18 atoms, 48 k-points, spin-polarised): 25 s on 4 vCPUs (AMD EPYC).", "r²SCAN single point, 15 runs (spin-polarised): from 12 s (18 atoms, 144 k-points, light settings) to 2.4 min (72 atoms, 108 k-points, light settings) on 16 vCPUs (AMD EPYC), summing to 9.4 min.", "r²SCAN relaxation, 3 runs (spin-polarised, 6 steps): from 29 s (18 atoms, 200 k-points) to 61 s (36 atoms, 90 k-points) on 16 vCPUs (AMD EPYC), summing to 2.0 min.", "r²SCAN single point (18 atoms, 72 k-points, spin-polarised): 24 s on 4 vCPUs (Intel Xeon 6975P-C).", "r²SCAN relaxation (18 atoms, 200 k-points, spin-polarised, 8 steps): 6.8 min on 4 vCPUs (AMD EPYC 7R43).", "r²SCAN single point with band energies, 4 runs (18 atoms, 400 k-points, spin-polarised): from 34 s (bands at 8 k-points) to 66 s (bands at 184 k-points) on 16 vCPUs (AMD EPYC), summing to 3.1 min.", "Together these used 4.4 vCPU-hours."]}}